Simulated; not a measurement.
{"formula": "BaMg3Ag", "space_group": "P2_1/m", "property": "plasma frequency and Fermi velocity", "method": {"name": "r²SCAN", "program": "The DFT code and BoltzTraP2 26.3.1", "known_error": "In our tests on 28 metals, its plasma frequencies missed the measured ones by 13% in the median and were mostly too high, most of all in the magnets Fe and FeSn, at 1.7 and 2.6 times the measured."}, "notes": ["BoltzTraP2 interpolated the bands from 1538 irreducible k-points. The sums over the Fermi surface are at 300 K, without spin–orbit coupling. The plasma frequency is Drude's, unscreened. All electrons are taken to have one mean free path λ, which isn't calculated. Correlations that make electrons heavier are left out."], "structure": {"cell": {"a": 6.114, "b": 6.303, "c": 7.798, "beta": 112.69}, "sites": [["Ba", "2e", 0.1985, 0.25, 0.1434], ["Mg", "2e", 0.6654, 0.25, 0.6149], ["Mg", "4f", 0.2264, 0.0083, 0.6869], ["Ag", "2e", 0.603, 0.25, 0.9656]], "relaxed_in": "r²SCAN", "starting_structure": "a calculated one from the Alexandria database"}, "values": {"plasma_frequency_eV": 3.55, "rms_fermi_velocity_1e5_m_per_s": 5.29, "resistivity_times_mean_free_path_1e-16_ohm_m2": 22.3, "lowest_plasma_frequency_eV": 3.47, "highest_plasma_frequency_eV": 3.64, "resistivity_times_mean_free_path_along_best_axis_1e-16_ohm_m2": 21.6, "resistivity_times_mean_free_path_along_worst_axis_1e-16_ohm_m2": 23.1}, "ground_state": {"method": "r²SCAN", "program": "dft", "energy_above_hull_meV_per_atom": 59, "magnetic_order": "none"}, "notes_on_the_results": {"notes": ["The plasma frequency is 3.64 eV at 2° from [10−1], 3.53 at 17° from [101] and 3.47 along b, with a root mean square of 3.55. On their own k-mesh, these sums have 0.48 states per eV and atom at the Fermi level.", "The resistivity times λ is 21.6 × 10⁻¹⁶ Ω m² along [10−1], 22.3 along b and 23.1 at 16° from [101], with a harmonic mean of 22.3."]}, "run_times": {"this_property": ["r²SCAN single point with band energies, 7 runs (10 atoms, 160 k-points): from 12 s (bands at 88 k-points) to 47 s (bands at 1,538 k-points) on 16 vCPUs (AMD EPYC), summing to 2.5 min.", "BoltzTraP2, band interpolation and Boltzmann transport, 4 runs (10 atoms, 6 bands): from 4 s (88 irreducible k-points) to 13 s (1,538 irreducible k-points) on 4 vCPUs (AMD EPYC), summing to 28 s.", "Together these used 42 vCPU-minutes."]}}